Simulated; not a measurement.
{"formula": "LaScNiP2", "space_group": "P6_3mc", "property": "optical response and colour of a metal", "method": {"name": "r²SCAN", "program": "dft", "known_error": "In our tests on 21 metals, its reflectance near 633 nm missed the measured one by 4 percentage points in the median, but by 19 to 28 in copper, TiN and AuAl₂, and in an earlier test by 38 in VN."}, "notes": ["The spectrum is that of independent particles, without local fields or spin–orbit coupling. The free electrons' damping isn't calculated, but taken as 0.1 eV. The transitions between bands are smeared by 0.1 eV, and their lifetimes, which would smooth peaks and dips, are left out.", "A reflectance is a flat surface's at normal incidence, and the colour is that of its mirror reflection in daylight. They and ε are means over polarisations. The film is free-standing and has that mean ε, and the sunlight is AM1.5G. The sphere is far smaller than the wavelength, and a value for a range is a mean over photon energy.", "r²SCAN misplaces the f levels of La, so the transitions from or to them are unreliable."], "caution": "Some of these results are doubtful; see the notes after them.", "values": {"unscreened_plasma_energy_of_free_electrons_eV": null, "polarisation_of_plasmon_and_onset": "none, as they are those of the mean ε", "lowest_plasmon_eV": null, "interband_onset_eV": 0.49, "reflectance_percent": {"450 nm": 38, "550 nm": 42, "633 nm": 43, "650 nm": 44}, "permittivity_at_633_nm": {"ε1": 7.6, "ε2": 15}, "interband_ε2": {"0.5 eV": 1.1, "0.75 eV": 2.7, "1 eV": 12, "1.25 eV": 24, "1.5 eV": 23, "2 eV": 15, "3 eV": 11, "5 eV": 10}, "colour_CIELAB": {"L*": 71, "a*": -1, "b*": 4, "C*": 4}, "sunlight_absorbed_by_an_opaque_piece_percent": 54, "daylight_through_a_10_nm_film_percent": 31, "width_of_hyperbolic_range_eV": 0.0, "absorption_of_a_small_sphere_in_water_um2_per_um3": {"400 to 700 nm": 14, "700 to 1350 nm": 3.5}, "mean_interband_ε2_from_800_to_2500_nm": 13}, "structure": {"cell": {"a": 4.024, "c": 13.57}, "sites": [["La", "2b", "1/3", "2/3", 0], ["Sc", "2b", "1/3", "2/3", 0.2651], ["Ni", "2a", 0, 0, 0.1748], ["P", "2a", 0, 0, 0.357], ["P", "2b", "1/3", "2/3", 0.6381]], "relaxed_in": "r²SCAN", "starting_structure": "a calculated one, made by putting other elements into a structure from the Materials Project or the Crystallography Open Database and relaxing it with the learned potential PET-OMat"}, "ground_state": {"method": "r²SCAN", "program": "dft", "energy_above_hull_meV_per_atom": 7, "magnetic_order": "none"}, "notes_on_the_results": {"notes": ["In this method it is a semimetal, whose few free carriers depend on how the Fermi level is smeared. Their plasma energy comes out about 0.4 eV (0.4 across c and 0.3 along c), which is too rough to count as a value, and the plasmon gets none either.", "Up to 8 eV, the mean ε₂ of the transitions between bands has local peaks of 26 at 1.4 eV and 10 at 5.0 eV. It first reaches 1 at 0.49 eV.", "At 633 nm, depending on the polarisation, it reflects 45% across c and 40% along c, a contrast of 5 points.", "The absorption of a small sphere of it in water has no strong, clear peak between 0.5 and 5 eV, but rises to 39 μm² per μm³ by 5 eV. The sphere's plasmon needs ε₁ near −3.5 and a small ε₂.", "From 6.00 eV to 6.32 eV, ε₁ is negative for one polarisation and positive for another, and that is the widest of several such stretches. But to count as hyperbolic it has to be larger in size than ε₂ in both, and no such range is 0.05 eV wide. Within that stretch it comes nearest at 6.06 eV, where ε is −0.76 + 10i across c and 0.59 + 8.4i along c.", "The remaining notes are on the crystal's structure and ground state.", "The ground state's bands, in r²SCAN, touch or overlap only slightly, and that functional can close a real gap."]}, "run_times": {"this_property": ["r²SCAN single point with independent-particle optics (10 atoms, 484 k-points, 150 bands, k·p interpolation between the k-points): 2.2 min on 4 vCPUs (AMD EPYC)."]}}